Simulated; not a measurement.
{"material": "amorphous Al₃₂P₂₃Si₂₃B₂₂ oxide", "nominal_atomic_percent": {"Al": 11.25, "B": 7.73, "O": 64.85, "P": 8.08, "Si": 8.08}, "how_its_cells_were_made": "The learned potential PET-MAD-S 1.6 cooled 6 melts of about 100 atoms (starting temperature 3400 to 4400 K) at 93 to 120 K/ps, with its pressure corrected to DFT's, to 45% of their starting temperature, and then to 300 K in a few ps. VASP, in r²SCAN+rVV10 without spin, then relaxed each glass's atoms and volume at 0 K. Springs kept the hot anions from pairing. So fast a quench leaves more disorder than a real glass has, and the composition may really crystallise or unmix.", "cell": "Number 6 of 6. One cell's values scatter about the glass's.", "atoms_in_the_cell": {"Al": 12, "B": 8, "O": 66, "P": 8, "Si": 8}, "structure": {"method": "A learned potential's quench, last relaxed in r²SCAN+rVV10 by our DFT code.", "cubic_cell_side_angstrom": 11.182, "positions_angstrom": {"Al": [[10.21, 6.01, 11.02], [0.95, 8.41, 3.21], [4.13, 1.72, 9.12], [2.05, 1.04, 10.9], [6.48, 7.23, 6.93], [8.1, 9.79, 0.44], [6.4, 4.79, 5.04], [2.71, 3.81, 3.06], [6.17, 2.86, 11.12], [9.18, 2.49, 5.07], [3.3, 7.76, 7.38], [6.78, 0.38, 2.5]], "B": [[3.58, 7.34, 0.73], [10.85, 3.04, 11.1], [6.96, 3.11, 3.65], [4.51, 8.28, 2.88], [7.01, 1.12, 9.1], [7.27, 10.2, 5.0], [3.11, 9.9, 4.23], [8.66, 2.04, 10.71]], "O": [[9.83, 10.07, 0.74], [3.27, 5.1, 4.16], [3.68, 8.22, 1.76], [9.96, 1.81, 3.57], [4.16, 9.07, 3.91], [4.99, 7.75, 7.48], [6.9, 5.95, 1.21], [7.29, 0.04, 0.89], [1.8, 9.61, 4.08], [2.9, 7.03, 5.8], [1.01, 3.73, 3.44], [1.85, 6.94, 3.49], [7.71, 3.43, 4.87], [3.09, 0.68, 1.08], [1.94, 0.6, 6.86], [5.09, 2.27, 1.14], [8.25, 6.79, 3.23], [5.86, 1.68, 9.71], [0.76, 9.1, 1.6], [7.8, 7.53, 8.03], [2.46, 6.88, 8.68], [10.09, 6.56, 1.5], [3.45, 2.21, 2.99], [6.91, 0.48, 7.91], [7.21, 1.95, 3.07], [10.49, 7.85, 3.59], [7.97, 9.03, 10.01], [3.28, 2.57, 10.45], [10.46, 3.55, 5.55], [10.54, 4.33, 11.08], [3.42, 11.11, 4.84], [2.61, 9.33, 7.67], [10.15, 5.36, 3.7], [5.75, 4.42, 10.53], [10.36, 10.66, 4.42], [8.88, 6.65, 10.12], [6.44, 6.99, 10.01], [1.04, 1.15, 4.41], [10.58, 10.3, 6.96], [3.05, 2.52, 5.48], [0.35, 6.7, 10.07], [2.78, 4.29, 1.38], [5.5, 1.71, 6.02], [10.03, 1.98, 10.95], [1.05, 5.49, 5.37], [1.06, 2.67, 0.01], [0.17, 0.26, 2.25], [6.1, 4.13, 3.42], [6.91, 6.31, 5.61], [7.86, 2.86, 0.2], [2.39, 7.35, 11.18], [5.1, 4.29, 6.05], [4.49, 6.46, 0.34], [6.14, 10.31, 5.8], [4.43, 0.1, 7.74], [8.24, 1.26, 9.64], [0.81, 10.98, 11.11], [7.55, 8.49, 1.4], [5.0, 0.27, 2.58], [5.67, 7.54, 2.98], [9.07, 0.98, 5.97], [2.16, 4.98, 10.13], [8.42, 9.78, 5.73], [7.35, 10.44, 3.71], [2.74, 0.45, 9.34], [3.95, 2.84, 7.88]], "P": [[9.77, 6.66, 2.98], [9.63, 10.73, 5.95], [7.82, 7.59, 9.55], [0.07, 10.33, 1.06], [1.84, 6.5, 9.98], [4.17, 1.36, 1.94], [2.32, 6.16, 4.72], [10.96, 0.7, 3.68]], "Si": [[0.09, 4.44, 4.52], [5.75, 0.32, 6.79], [2.81, 10.86, 7.87], [2.4, 3.74, 11.14], [7.05, 7.24, 2.19], [4.4, 2.91, 6.35], [5.93, 5.88, 11.11], [2.38, 1.05, 5.37]]}}, "density": {"method": "The volume that VASP's r²SCAN+rVV10 gave after the learned potential's quench.", "known_error": "It was 4% from the measured density (root mean square) in 45 oxide glasses and dense films.", "g_per_cm3": 2.3}, "thermal_conductivity": {"method": "Calculated by the harmonic theory of Allen and Feldman, in r²SCAN+rVV10 without spin, by our plane-wave PAW DFT code. That relaxed the cell's atoms again at its volume, to 0.003 eV/Å, and found its force constants by perturbation theory, at 500 eV and Γ. They were interpolated to 4×4×4 wavevectors, with the long-ranged forces of the Born charges. A mode's diffusivity sums its couplings to the others by the heat flux, and we gave that sum's delta function a Gaussian's standard deviation of 1.6 meV, which is four spacings of the lower half of the modes. The modes have Bose–Einstein statistics, and the structure is frozen at every temperature. Anharmonicity, the long free paths of sound waves, any electrons' heat and a film's interfaces are left out.", "known_error": "It usually reads low, and it failed its check on films. For about 55 bulk oxide glasses at room temperature, it gave a median 0.8 of the measured value, and 0.65 to 1.1 for eight in ten. About a quarter of those were measured as diffusivities, which we multiplied by our own heat capacities. For 19 oxide and nitride films the median was 0.8 too, but that range was 0.5 to 1.6, and it predicted the changes between one laboratory's films no better than assuming none. In–Zn and In–Ga–Zn oxides read 0.45 to 0.75, and no oxide of Hf or Zr could be checked. Other temperatures are nearly unchecked, and the cold values can be much lower still, as Si₃N₄'s was at 100 K.", "at_300_k_w_per_m_k": 0.738, "along_x_y_and_z_at_300_k_w_per_m_k": [0.849, 0.714, 0.649], "by_temperature_w_per_m_k": {"100 K": 0.382, "150 K": 0.518, "200 K": 0.614, "250 K": 0.684, "300 K": 0.738, "400 K": 0.812, "500 K": 0.86, "600 K": 0.891}}, "dielectric_response": {"method": "Perturbation theory in r²SCAN+rVV10 by our DFT code, on a shifted 2×2×2 mesh, with the ions' part from the harmonic modes at Γ. One soft mode can dominate that part in a cell.", "known_error": "These weren't themselves checked against measurements. In 356 oxide cells both constants were a median 2% above those of a method in VASP, whose static constant erred by about 25% against measured oxides. That one was 1.6 to 1.8 times too high for five of nine films with much La or Zr, and only 0.4 to 0.6 of the four highest measured constants, those of Nb₂O₅, SrTa₂O₆, LaLuO₃ and a bismuth borate.", "electronic_dielectric_constant": 2.24, "static_dielectric_constant": 4.38, "mean_born_charges_e": {"Al": 2.74, "B": 2.19, "O": -1.57, "P": 3.52, "Si": 3.16}}, "run_times": ["r²SCAN+rVV10 relaxation, perturbation theory with a field and Allen–Feldman sums in our DFT code (102 atoms): 500 s on 16 vCPUs (AMD EPYC)."]}